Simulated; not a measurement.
{"formula": "PdRhIrO6", "space_group": "P-31c", "property": "magnetocrystalline anisotropy and orbital moments", "method": {"name": "r²SCAN with spin–orbit coupling, by second variation with a local stand-in for r²SCAN's exchange–correlation kernel in the spins' response", "program": "dft", "known_error": "On 20 ferromagnetic metals in our tests, given their measured structures and orders, it had the measured easy direction for 15 and the anisotropy constant within a factor of two for 10, but another order can reverse its sign."}, "notes": ["These values belong to the calculated collinear order, which may well not be the real one, and another order would have others.", "The finest k-mesh has 2,560 points, with 112 empty bands and a smearing of 0.1 eV.", "The remaining notes are on the crystal's structure and ground state.", "Without a U, r²SCAN can turn an insulating oxide or halide with moments into a metal.", "The magnetic orders were compared without spin–orbit coupling, which is strong on Rh and Ir, and can change which is lowest.", "r²SCAN can give a metal moments that are too large, or that the real one lacks, and can choose the wrong order."], "structure": {"cell": {"a": 5.067, "c": 8.633}, "sites": [["Pd", "2b", 0, 0, 0], ["Rh", "2c", "1/3", "2/3", 0.25], ["Ir", "2d", "2/3", "1/3", 0.25], ["O", "12i", 0.0036, 0.3563, 0.6248]], "relaxed_in": "r²SCAN", "starting_structure": "a calculated one from the Alexandria database"}, "values": {"anisotropy_constant_MJ_per_m3": null}, "ground_state": {"method": "r²SCAN", "program": "dft", "energy_above_hull_meV_per_atom": 110, "magnetic_order": "ferromagnetic"}, "notes_on_the_results": {"notes": ["None of the figures below is given as a value, since it is an oxide or a halide that comes out as a metal, which is often false and then spoils the anisotropy.", "Spin–orbit coupling is added to the collinear state by second variation. In r²SCAN the spin moments within atomic spheres are Pd −0.23, Rh 0.35, Ir 0.61, O 0.15 μB. The net spin moment gives μ₀M = 0.24 T. The magnetic atoms are taken to be those of Rh and Ir.", "The spins come out lying in the plane at right angles to c. Along c they cost 1.04 meV per magnetic atom more, so K = −3.47 MJ/m³, to within about 0.95 from the k-points and their smearing.", "Orbital moments within atomic spheres, in second variation, with the spins along c and then along [1 −1 0], and positive where parallel to the atom's spin: Pd 0.034 and −0.004; Rh 0.014 and 0.071; Ir 0.025 and 0.080; O 0.008 and 0.011 μB.", "The remaining notes are on the crystal's structure and ground state.", "The Pd, Rh and Ir ions lie on a symmetry axis and, by a rough count from the net moment, may have their d level partly filled, and no run started from a Jahn–Teller distortion that alternates from ion to ion. So r²SCAN could have missed a gap that needs such a distortion, or an order of the orbitals or charges.", "Spin–orbit coupling takes the ground state's density of states at the Fermi level from 0.24 to 0.37 per eV per atom."]}, "run_times": {"this_property": ["r²SCAN single point with force-theorem magnetic anisotropy, 2 runs (18 atoms, 320 k-points, spin-polarised): 65 s and 3.4 min (2,560-point k-mesh for the non-self-consistent bands) on 16 vCPUs (Intel Xeon).", "pymatgen, Ewald sums of magnetic dipoles: 1 s on 4 vCPUs (Intel Xeon).", "Together these used 72 vCPU-minutes."]}}